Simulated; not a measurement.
{"formula": "PtAl", "space_group": "P2_13", "property": "relaxed structure and ground state", "method": {"name": "B3LYP", "program": "dft", "in_general": "The crystal is relaxed with density functional theory in a plane-wave PAW code, using B3LYP, a hybrid functional that was fitted to molecules, with a fifth of exact exchange, with spin. DFT starts from a learned potential's guess (PET-MAD or PET-OMat) where that lies near the starting structure, and from the starting structure too where the guess goes far. A few collinear magnetic orders are tried wherever a moment survives, and the relaxation keeps the starting symmetry unless such an order lowers it. All this is at 0 K, for perfectly ordered crystals, without zero-point energy, spin–orbit coupling, a Hubbard U or long-range dispersion forces. Here r²SCAN relaxes each crystal first and searches its magnetic orders. B3LYP then relaxes it again on a coarser k-mesh, and its energy is corrected to the usual mesh by the change that r²SCAN shows between the two. In HSE06, where we tested it, that leaves an error of about 2 meV per atom in an insulator, and up to 20 in a metal. Where both functionals give a crystal no moments and a gap of over 0.15 eV, and r²SCAN shows that the coarser mesh displaces its structure, that is corrected in the same way."}, "notes": ["B3LYP began from r²SCAN's result, and ran on a coarser k-mesh. Its energy is corrected to the usual mesh by the change that r²SCAN shows between the two, which in a metal leaves it uncertain by 5 to 20 meV per atom."], "structure": {"cell": {"a": 4.93}, "sites": [["Pt", "4a", 0.0939, 0.0939, 0.0939], ["Al", "4a", 0.4071, 0.4071, 0.4071]], "relaxed_in": "B3LYP", "starting_structure": "a calculated one from the Materials Project", "before_relaxation": {"space_group": "P2_13", "cell": {"a": 4.879}, "sites": [["Pt", "4a", 0.0949, 0.0949, 0.0949], ["Al", "4a", 0.406, 0.406, 0.406]]}}, "values": {"volume_Å3_per_atom": 14.98, "density_g_per_cm3": 12.31, "formation_energy_eV_per_atom": -1.249, "band_gap_eV": 0.0, "magnetic_order": "none"}, "notes_on_the_results": {"notes": ["Relaxed PtAl: space group P2_13, 8 atoms in the primitive cell, 14.98 Å³ per atom, 12.31 g/cm³", "Neighbours: Pt has 7 Al (3 at 2.63, 3 at 2.64 and 1 at 2.67 Å) and 6 Pt at 3.05 Å. Al has 7 Pt (3 at 2.63, 3 at 2.64 and 1 at 2.67 Å) and 6 Al at 3.05 Å.", "Formation energy: −1.249 eV per atom, from fcc Pt (space group Fm-3m, ferromagnetic in the lowest state that our search found in B3LYP, unlike the real metal) and fcc Al (space group Fm-3m).", "Magnetism: no moments. No lower state with moments came from a search in r²SCAN, or from a start with high spins in B3LYP.", "r²SCAN had relaxed the crystal to 14.52 Å³ per atom.", "Band gap (B3LYP): none, so it is a metal."]}, "run_times": {"this_calculation": ["r²SCAN single point, 7 runs (8 atoms): from 5 s (250 k-points, light settings) to 10 s (686 k-points) on 4 vCPUs, summing to 49 s.", "r²SCAN relaxation (8 atoms, 432 k-points, 4 steps): 11 s on 4 vCPUs (AMD EPYC).", "B3LYP single point, 3 runs (8 atoms, 5×5×5 k-mesh): from 14 s to 2.5 min (spin-polarised) on 16 vCPUs (AMD EPYC), summing to 3.3 min.", "B3LYP relaxation (8 atoms, 5×5×5 k-mesh, 5 steps): 69 s on 16 vCPUs (AMD EPYC).", "Together these used 75 vCPU-minutes."]}}